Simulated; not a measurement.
{"formula": "KH4C2PO6", "space_group": "P2_1", "property": "lattice thermal conductivity", "of": {"temperature_K": 300}, "method": {"name": "the phonons' Boltzmann equation with three-phonon, four-phonon and isotope scattering, and wave-like tunnelling between branches, on forces from r²SCAN", "program": "The DFT code, phono3py 4.13 and FourPhonon 1.3, with our own scripts for the force constants", "known_error": "In our tests near 300 K, some in PBEsol, crystals that were too anharmonic for this method or had imaginary modes came out at 0.3 to 4 times the measured value."}, "notes": ["An element's sites are numbered in the order in which the structure lists them.", "Wavevectors q are in the reciprocal axes of the conventional cell.", "The remaining notes are on the crystal's structure and ground state.", "The gap in r²SCAN is typically 20 to 30% too narrow, by our tests."], "caution": "Some of these results are doubtful; see the notes after them.", "values": {"conductivity_W_per_m_K": null}, "structure": {"cell": {"a": 7.89, "b": 4.591, "c": 8.589, "beta": 100.09}, "sites": [["K", "2a", 0.2136, 0, 0.0305], ["H", "2a", 0.0492, 0.3714, 0.7137], ["H", "2a", 0.2142, 0.2611, 0.4991], ["H", "2a", 0.3813, 0.3989, 0.4077], ["H", "2a", 0.4781, 0.1029, 0.792], ["C", "2a", 0.1343, 0.5863, 0.33], ["C", "2a", 0.2691, 0.4602, 0.4583], ["P", "2a", 0.3692, 0.5536, 0.7617], ["O", "2a", 0.0579, 0.8196, 0.3699], ["O", "2a", 0.1012, 0.4705, 0.199], ["O", "2a", 0.2129, 0.4367, 0.8205], ["O", "2a", 0.318, 0.6643, 0.583], ["O", "2a", 0.4549, 0.8095, 0.8524], ["O", "2a", 0.4941, 0.8078, 0.2454]], "relaxed_in": "r²SCAN", "starting_structure": "a measured one from the Crystallography Open Database"}, "ground_state": {"method": "r²SCAN", "program": "dft", "energy_above_hull_meV_per_atom": 101, "magnetic_order": "none"}, "notes_on_the_results": {"notes": ["The conductivity isn't settled, since the calculation gives its phonons a mean width of 18.9% of their frequencies, counting none as over 100%, which is too wide for the method, whose limit is 8%. That width may be the method's error, since the crystal has stiff bonds, with phonons up to 3113 cm⁻¹, and where such bonds swing, as in a molecular ion, this method can overstate four-phonon scattering. Without four-phonon scattering, whose calculated rates are unsure once they are so high, the mean width would be 3.8%. The fitted force constants give no imaginary phonon.", "The solution itself came to 1.30 W/(m K), as a mean over directions. That and the figures below may be far off, and count as no values. In our tests, crystals that were too anharmonic mostly came out at 0.4 to 0.9 times their measured conductivities, but CuI at 4 times. The force constants were fitted to the forces in 142 randomly displaced supercells, with Born charges found by perturbation theory with r²SCAN.", "By direction, the solution came to 1.34 W/(m K) along a, 1.50 along b and 1.13 along c, and its principal values are 1.00, 1.41 and 1.50. The lowest lies 24° from the normal to a and b.", "The heat capacity is 1.85 MJ/(m³ K). In displacements as large as classical thermal motion's, the cubic forces are 14% of the harmonic ones. The strongest bonds set that figure, which says little of a loosely held atom. Over all the modes, most of which carry little heat, the phonons' widths are on average 18.9% of their frequencies, and would be 3.8% without four-phonon scattering. Four-phonon collisions make 39% of the scattering of those that carry the heat.", "Half of the heat is carried by phonons below 38 cm⁻¹, and nine tenths below 286, in a spectrum that reaches 3113 and whose widest gap runs from 1689 to 2449. Half is carried by free paths of over 4.9 nm, in modes that hold 0.65% of the heat capacity. Half is carried by phonons that are faster than 2.2 km/s, and half by those that live longer than 1.6 ps. These medians follow whichever modes still carry the heat, so more scattering can raise them.", "By frequency, in steps of 50 cm⁻¹ from zero, the shares of the heat are 66, 13, 3, 2, 3, 3, 2, 2 and 1%, with 5% above 450. By branch, counted from the lowest at each wavevector, the first 6 carry 27, 24, 22, 3, 2 and 1%, and the other 78 together 22%.", "These are the 8 modes with the largest shares of the heat on this mesh of 225 wavevectors, each with its number of equivalent wavevectors, its frequency, speed and lifetime, and their joint share: branch 1 at q = (0, 1/9, 0), ×2, 18 cm⁻¹, 2.6 km/s, 11 ps, 5.0%; branch 3 at q = (0, 0, 1/5), ×2, 38 cm⁻¹, 4.8 km/s, 3.3 ps, 4.9%; branch 3 at q = (0, 1/9, 0), ×2, 38 cm⁻¹, 3.9 km/s, 4.4 ps, 4.6%; branch 3 at q = (0, 1/9, 1/5), ×4, 49 cm⁻¹, 3.7 km/s, 2.1 ps, 3.4%; branch 2 at q = (1/5, 1/9, −1/5), ×4, 30 cm⁻¹, 2.1 km/s, 6.1 ps, 3.1%; branch 1 at q = (1/5, 0, −1/5), ×2, 20 cm⁻¹, 1.9 km/s, 11 ps, 2.9%; branch 2 at q = (1/5, 1/9, 0), ×4, 36 cm⁻¹, 3.1 km/s, 2.5 ps, 2.8%; branch 1 at q = (0, 1/9, 1/5), ×4, 27 cm⁻¹, 2.5 km/s, 3.7 ps, 2.7%. The modes nearest Γ also stand for the longer waves that the mesh misses, so their shares, and those of the lowest frequencies, depend on the mesh. The four-phonon rates are sampled at random, so the lifetime and share of a mode that is scattered mostly that way can be far off.", "It would be 25% higher without four-phonon scattering, the same with one isotope of each element, and the same by relaxation times. Tunnelling between modes gives 76% of it, or 0.98 W/(m K), which is left out of the shares of the heat above. Our own correction for the longest sound waves, which phono3py's mesh samples poorly, gives 5% of the conductivity. In grains of 100 nm, whose walls scatter every phonon, it is 1.28 W/(m K), or 98% as much. That includes 0.98 W/(m K) of tunnelling, which was calculated again with the walls' scattering added to the modes' widths. Of the heat in those grains, tunnelling aside, half is carried below 41 cm⁻¹ and nine tenths below 304, and the lowest three branches carry 70%. With tunnelling, the conductivity within such a grain is 1.32 W/(m K) along a, 1.46 along b and 1.10 along c. Tunnelling isn't calculated again for the mean values without four-phonon scattering and with one isotope of each element, but is held at 0.98 W/(m K).", "By the fitted force constants, the lowest optical mode at Γ is 63 cm⁻¹, with 47% of its kinetic energy on O (12% on O4 and 11% on O5), 25% on K and 21% on P; and the lowest mode of the waves that double the cell, at q = (1/2, 0, 0), is 32 cm⁻¹, with 48% of its kinetic energy on O (11% on O6 and 11% on O3), 22% on K and 20% on P. Under 40 cm⁻¹ the fit can be off by tens of cm⁻¹, and can hide a weak instability. A mode can be low because its atoms are heavy, so these shares needn't show which atom is held most loosely.", "At 300 K its phonons are strongly damped. Heat then also shifts their frequencies, which is left out, and can change the value by a third or more. The widths and the four-phonon share may be too high, and the conductivity too low, since the crystal has stiff bonds, with phonons up to 3113 cm⁻¹, and where such bonds swing, as in a molecular ion, this method can overstate four-phonon scattering. Hydrogen's zero-point motion is large, and its effect on the force constants is left out. In our test, r²SCAN gave LiH 1.5 times its measured conductivity, and NaH 3 times a pressed pellet's.", "A separate calculation of its harmonic spectrum, by frozen waves, found no imaginary mode at its own wavevectors."]}, "run_times": {"this_property": ["Drawing of randomly displaced supercells: 5 s on 4 vCPUs (AMD EPYC).", "r²SCAN single point, 144 runs: from 6 s (84 atoms, 4 k-points) to 20 s (140 atoms, 6 k-points) on 16 vCPUs (AMD EPYC), summing to 25 min.", "r²SCAN single point, 2 runs (84 atoms, 3 k-points): 16 to 17 s each on 4 vCPUs (AMD EPYC).", "r²SCAN DFPT permittivity and Born charges with their ground state (28 atoms, 32 k-points, further k-points of its own for the field's response): 14 s on 16 vCPUs (AMD EPYC).", "phono3py and FourPhonon, phonon Boltzmann transport with three-phonon scattering and randomly sampled four-phonon processes, after a fit of force constants to given forces (28 atoms, 225 three-phonon q-points): 20 min on 32 vCPUs (AMD EPYC).", "Together these used 17 vCPU-hours."]}}